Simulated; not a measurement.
{"series": "Guests put into the same voids of amorphous Ru₅₀Ti₅₀, in which only the guest changes", "guest": "Zr", "host": "amorphous Ru₅₀Ti₅₀", "what": "One extra Zr atom, put in turn into each cell's roomiest void and the roomiest that lies 4.5 Å or more from that, and the lowest way that was found out of the place in which it comes to rest. That can be the site of a host atom, which it has pushed away. These are single hops, often uphill or with neighbours moving too, and not a path across the film.", "method": "Plane-wave PAW DFT in our DFT code, in neutral cells at the host's own lattice, with a Gaussian smearing of 0.1 eV and no vibrational terms. r²SCAN relaxed the atoms to about 0.025 eV/Å, and ran climbing-image elastic bands to 0.06, at the one k-point (¼, ¼, ¼) and without the program's default test that a top has only one unstable direction. Its energies are single points with a search for lower electronic states, on a shifted 2×2×2 mesh, with a smooth cutoff centred on 510 eV, and are extrapolated to no smearing. PBEsol and RPBE have the same structures, scaled to the host's volume in that functional, with no relaxation or search of their own, so a very low barrier can come out negative. They start from r²SCAN's state, or for a foreign guest from V to Ni afresh, with a moment on it.", "search": "The learned potential PET-MAD-S 1.6 let the guest fall, up to six times, to any lower state that it found within 2 Å or behind a barrier under 0.3 eV. It then pulled it in up to 16 directions until it rested in a well 2 Å or more away, and relaxed up to six of those paths. r²SCAN ran up to four of the lowest. From r²SCAN's start, another learned potential then made bands to up to 32 points around the guest, and r²SCAN ran up to three of the lowest. Where r²SCAN met a lower start, both searches proposed again from there, for up to six rounds in all. r²SCAN's lowest band from the last start that moves the guest 1.8 Å or more is given, with any that ends in a well preferred.", "definitions": "The solution energy is the cell's with the guest, less the host's and that of an atom of the guest's element. Where the host relaxed to a lower state once the guest was taken out, that state is the reference (host_settled_by_eV). The barrier is the path's top over its start, and the top over the element is the sum of those two. Any settling of the glass along the path counts in its top and end. An element's reference is its crystal, relaxed in each functional: hexagonal close-packed Zr. A rate is (kT/h) exp(−barrier/kT), with that prefactor assumed, for a guest that is already at the start. It ignores the hop back, and so is no rate of diffusion. Neighbours lie within 0.45 Å of the sum of the two covalent radii. Charges and volumes are Bader's, and are null where the program warned of unstable basins at or beside the guest, and for Be, whose charges proved erratic. Moments are Hirshfeld's, and in a host that is otherwise no magnet a small one on the cell alone may be an artefact. atoms_near lists those within 3.6 Å of the guest, by their x, y and z from it in Å. band is at the one k-point, and gives each image's distance of the guest from its start in Å, and its energy in eV. Of the other bands, an unfinished one was usually stopped as too high, so its top is no saddle, and one to no well ends under 0.05 eV below its top. band's_warnings are the program's own codes. estimated_change_at_a_relaxed_volume_eV comes from the pressures and the bulk modulus, and isn't included in any value.", "lab_check": "This missed its check. In 16 scored cases in glasses of metals alone, the main method's mean barrier was on average 48% from the measured activation energy of diffusion (Hahn et al., 1987; Dörner and Mehrer, 1991; Sharma et al., 1994; Faupel et al., 2003; Rigoni et al., 2024), and too low in all, where our mark was 20%. So these single hops' barriers and rates shouldn't be taken for those of long-range diffusion. Changes between guests in one glass were off by a mean of 0.18 eV, or 65% of their measured size, and 8 of the 8 over 0.3 eV had the right sign. Ag's mean barrier in CuZr was 32% over a doubtful measurement that we had set aside beforehand. No solution energy was checked.", "known_errors": "Sites differ, so in nitrides and carbides a case's mean solution energy has a standard error of about 0.24 eV (34% of its typical size), and its mean barrier one of 0.23 eV (18%). In other hosts those are 0.16 eV (26%) and 0.18 eV (16%). A missed path leaves a barrier too high, and a missed site leaves a solution energy too high and usually its barrier too low. A settling of the glass that no run exposed counts as binding, and leaves a solution energy too low. The later rounds of the search lowered the first round's top by over 0.1 eV in 161 of 791 voids. In 5% of hops the motion across the top is chiefly the host's, so the barrier of the guest's own step may differ. In 15 cases, a search twice as hard from another seed moved 90 solution energies by a mean of 0.24 eV (31% of their mean size): 22 down and 14 up by over 0.1 eV, and at worst by 2.0. It moved 88 barriers by a mean of 0.29 eV (22% of their mean size): 22 down and 24 up by over 0.1 eV, and at worst by 2.5. It moved those 15 cases' mean barriers by a mean of 0.16 eV (12% of their mean size). Going from the one k-point to the mesh moved 1309 barriers of voids and vacancies by a mean of 0.05 eV (5% of their mean size), and a 3×3×3 mesh then moved 16 voids' barriers by a mean of 0.02 eV (1% of their mean size). VASP's r²SCAN, on the same structures, differed from 23 barriers by a mean of 0.005 eV (0.5% of their mean size). The test of a top's order left 13 voids' barriers unchanged, 12 of them in metallic glasses. Three more, in trial cells of nitrides, gave no comparison, as the repeat found a lower start. No larger cell was tried.", "the_host": {"cells": "3 periodic cells with no surface, chosen from four or five for a low energy and no strong Bragg peak, though so small a cell can be partly ordered or demixed. Learned potentials quenched them from the melt (NEP89, under 1 GPa, at about 100 K/ps; PET-MAD-S 1.6 at about 100 and 2000 K/ps). The learned PET-MAD-S 1.6 annealed each briefly and kept whichever of 510 or more local disturbances, swaps of unlike atoms among them, lowered it, and r²SCAN relaxed it to about zero stress. Such a glass can still settle further, and a deposited film can be more porous, less pure or crystalline.", "atoms_in_a_cell": {"Ru": 50, "Ti": 50}, "in_r²SCAN_without_spin": {"density_g_cm3": 8.17, "one_cell's_rough_bulk_modulus_GPa": 200, "states_at_the_Fermi_level_per_eV_and_atom": 0.7, "mean_Bader_charges_e": {"Ru": -1.29, "Ti": 1.29}}}, "over_the_voids": {"solution_energy_eV": {"count": 5, "mean": {"r²SCAN": 0.21, "PBEsol": 0.12, "RPBE": 0.14}, "r²SCAN's_range": [-0.49, 0.88], "r²SCAN's_standard_error": 0.29, "methods'_agreement_beyond_0.05_eV": {"on_each_member's_sign": {"agree": 5, "disagree": 0}, "on_each_pair's_order": {"agree": 9, "disagree": 0, "too_close_to_tell": 1}}}, "barrier_eV": {"count": 5, "mean": {"r²SCAN": 1.31, "PBEsol": 1.25, "RPBE": 1.19}, "r²SCAN's_range": [0.64, 2.52], "r²SCAN's_standard_error": 0.33, "methods'_agreement_beyond_0.05_eV": {"on_each_member's_sign": {"agree": 5, "disagree": 0}, "on_each_pair's_order": {"agree": 9, "disagree": 0, "too_close_to_tell": 1}}}, "top_over_the_element_eV": {"count": 5, "mean": {"r²SCAN": 1.51, "PBEsol": 1.37, "RPBE": 1.33}, "r²SCAN's_range": [0.18, 2.87], "r²SCAN's_standard_error": 0.49, "methods'_agreement_beyond_0.05_eV": {"on_each_member's_sign": {"agree": 4, "disagree": 0, "too_close_to_tell": 1}, "on_each_pair's_order": {"agree": 10, "disagree": 0}}}}, "voids": [{"cell": 1, "took_the_site_of_a_host_atom": "Ti", "solution_energy_eV": {"r²SCAN": 0.75, "PBEsol": 0.74, "RPBE": 0.67}, "barrier_eV": {"r²SCAN": 1.37, "PBEsol": 1.35, "RPBE": 1.28}, "top_over_the_element_eV": {"r²SCAN": 2.12, "PBEsol": 2.08, "RPBE": 1.95}, "end_over_start_eV": {"r²SCAN": 0.62, "PBEsol": 0.82, "RPBE": 0.72}, "log10_of_the_hop's_rate_per_s": {"100 °C": {"r²SCAN": -5.6, "PBEsol": -5.3, "RPBE": -4.4, "spread": 1.2}, "400 °C": {"r²SCAN": 2.9, "PBEsol": 3.1, "RPBE": 3.5, "spread": 0.6}}, "in_r²SCAN": {"start's_distance_from_the_void_Å": 2.1, "at_the_start": {"neighbours": {"Ru": {"count": 7, "shortest_Å": 2.54, "mean_Å": 2.94}, "Ti": {"count": 7, "shortest_Å": 2.71, "mean_Å": 3.03}}, "charge_e": 1.21, "volume_Å³": 14.5, "moment_μB": 0.0}, "host_atoms_displaced_over_1_Å_at_the_start": {"Ru": 2, "Ti": 1}, "rise_in_the_cell's_pressure_on_insertion_GPa": 3.28, "estimated_change_at_a_relaxed_volume_eV": {"solution_energy": -0.25, "barrier": -0.01}, "at_the_top": {"neighbours": {"Ru": {"count": 6, "shortest_Å": 2.46, "mean_Å": 2.68}, "Ti": {"count": 7, "shortest_Å": 2.63, "mean_Å": 3.06}}, "charge_e": 1.24, "volume_Å³": 13.2, "moment_μB": 0.0, "cell's_moment_μB": 0.5, "atoms_near": "Ru -1.54 -0.54 -1.84; Ti 1.49 -0.10 2.17; Ru -1.19 0.75 2.23; Ru 0.75 1.82 -1.76; Ru 1.15 2.24 0.83; Ti -1.80 -2.12 0.54; Ru 0.18 -2.71 -0.81; Ru 2.54 -1.26 -0.20; Ti 1.25 -0.63 -2.47; Ti -1.49 2.63 0.69; Ti -3.17 0.42 0.29; Ti 3.20 1.08 0.01; Ti 1.00 -2.84 1.62"}, "moving_most_across_the_top": "Ti, 2.8 Å from the guest", "at_the_end": {"neighbours": {"Ru": {"count": 9, "shortest_Å": 2.68, "mean_Å": 3.05}, "Ti": {"count": 9, "shortest_Å": 2.98, "mean_Å": 3.32}}, "charge_e": 1.49, "volume_Å³": 14.4, "moment_μB": 0.0}, "jump_Å": 2.6, "neighbours_left_behind": 5, "other_atoms_that_moved_over_1_Å": ["Ti 2.8", "Ti 2.0", "Ru 1.9", "Ti 1.8", "Ti 1.6", "Ru 1.4", "Ru 1.1"], "band": [[0.0, 0.0], [0.3, 0.25], [1.1, 1.11], [1.7, 1.48], [1.9, 1.26], [2.0, 1.21], [2.1, 1.34], [2.3, 1.33], [2.4, 0.91], [2.5, 0.69], [2.6, 0.66]], "other_bands'_tops_eV": ["1.82 (unfinished)", "1.84 (unfinished)", "2.24 (unfinished)", "2.88 (unfinished)", "3.64 (unfinished)"], "moved_with_spin": false, "rise_in_the_cell's_pressure_from_start_to_top_GPa": 0.04}}, {"cell": 1, "took_the_site_of_a_host_atom": "Ti", "solution_energy_eV": {"r²SCAN": 0.35, "PBEsol": 0.21, "RPBE": 0.23}, "barrier_eV": {"r²SCAN": 2.52, "PBEsol": 2.35, "RPBE": 2.34}, "top_over_the_element_eV": {"r²SCAN": 2.87, "PBEsol": 2.56, "RPBE": 2.57}, "end_over_start_eV": {"r²SCAN": 0.51, "PBEsol": 0.48, "RPBE": 0.42}, "log10_of_the_hop's_rate_per_s": {"100 °C": {"r²SCAN": -21.1, "PBEsol": -18.9, "RPBE": -18.7, "spread": 2.4}, "400 °C": {"r²SCAN": -5.7, "PBEsol": -4.5, "RPBE": -4.3, "spread": 1.4}}, "in_r²SCAN": {"start's_distance_from_the_void_Å": 2.1, "at_the_start": {"neighbours": {"Ru": {"count": 9, "shortest_Å": 2.7, "mean_Å": 2.89}, "Ti": {"count": 5, "shortest_Å": 2.97, "mean_Å": 3.09}}, "charge_e": 1.46, "volume_Å³": 13.2, "moment_μB": 0.0, "cell's_moment_μB": 0.6, "atoms_near": "Ru -1.82 1.83 0.80; Ru 1.04 2.22 1.15; Ru -2.08 -1.24 1.22; Ru 0.86 -2.56 0.30; Ru 1.84 1.54 -1.36; Ru -2.27 0.01 -1.60; Ti 2.45 -1.14 -1.25; Ti -0.70 2.56 -1.35; Ru 2.87 0.25 0.90; Ru -0.70 0.64 2.88; Ti 0.07 -1.71 2.56; Ti -1.83 -2.45 -0.96; Ti 0.41 0.50 -3.17; Ru -0.53 -1.76 -3.07"}, "host_atoms_displaced_over_1_Å_at_the_start": {"Ru": 2, "Ti": 4}, "rise_in_the_cell's_pressure_on_insertion_GPa": 2.81, "estimated_change_at_a_relaxed_volume_eV": {"solution_energy": -0.18, "barrier": -0.08}, "at_the_top": {"neighbours": {"Ru": {"count": 5, "shortest_Å": 2.46, "mean_Å": 3.1}, "Ti": {"count": 8, "shortest_Å": 2.46, "mean_Å": 3.0}}, "charge_e": 0.41, "volume_Å³": 17.7, "moment_μB": 0.0, "atoms_near": "Ru -1.47 0.13 -1.96; Ti 2.16 1.17 0.16; Ti 0.01 -2.63 -0.28; Ru 0.31 -1.47 2.25; Ti -2.57 -0.72 0.54; Ti -0.33 1.97 1.94; Ti -0.29 2.35 -1.88; Ti 1.51 0.17 -2.67; Ru 2.04 -2.09 -1.50; Ru -2.85 1.89 -0.23; Ti 2.93 -1.67 0.84"}, "moving_most_across_the_top": "the guest", "at_the_end": {"neighbours": {"Ru": {"count": 6, "shortest_Å": 2.55, "mean_Å": 2.72}, "Ti": {"count": 8, "shortest_Å": 2.92, "mean_Å": 3.17}}, "charge_e": 1.36, "volume_Å³": 13.5, "moment_μB": 0.0}, "jump_Å": 4.17, "neighbours_left_behind": 10, "other_atoms_that_moved_over_1_Å": ["Ti 2.9", "Ti 2.8", "Ru 2.4", "Ti 1.4"], "band": [[0.0, 0.0], [0.1, -0.01], [0.4, 1.51], [0.8, 1.95], [1.4, 1.65], [1.4, 1.67], [1.7, 1.87], [2.5], [3.4, 1.93], [4.1, 0.81], [4.2, 0.35]], "other_bands'_tops_eV": ["3.68", "3.98 (unfinished)"], "moved_with_spin": false, "rise_in_the_cell's_pressure_from_start_to_top_GPa": 0.54}}, {"cell": 2, "solution_energy_eV": {"r²SCAN": -0.46, "PBEsol": -0.69, "RPBE": -0.53}, "barrier_eV": {"r²SCAN": 0.64, "PBEsol": 0.69, "RPBE": 0.68}, "top_over_the_element_eV": {"r²SCAN": 0.18, "PBEsol": 0.0, "RPBE": 0.14}, "end_over_start_eV": {"r²SCAN": 0.3, "PBEsol": 0.2, "RPBE": 0.3}, "log10_of_the_hop's_rate_per_s": {"100 °C": {"r²SCAN": 4.2, "PBEsol": 3.6, "RPBE": 3.7, "spread": 0.6}, "400 °C": {"r²SCAN": 8.3, "PBEsol": 8.0, "RPBE": 8.1, "spread": 0.3}}, "in_r²SCAN": {"start's_distance_from_the_void_Å": 1.1, "at_the_start": {"neighbours": {"Ru": {"count": 6, "shortest_Å": 2.53, "mean_Å": 2.69}, "Ti": {"count": 7, "shortest_Å": 2.7, "mean_Å": 3.14}}, "charge_e": 1.02, "volume_Å³": 15.0, "moment_μB": 0.0, "atoms_near": "Ru 1.57 0.01 -1.98; Ru -1.86 1.48 0.94; Ru 2.26 1.37 0.14; Ru -0.40 2.12 -1.57; Ti 0.45 -2.48 -0.99; Ti -1.26 -0.63 2.44; Ru -1.07 -0.91 -2.44; Ru 0.78 1.18 2.55; Ti 0.29 2.98 0.84; Ti -2.77 -1.44 0.08; Ti 1.52 -1.74 2.27; Ti 3.34 -1.03 -0.08; Ti -2.77 1.08 -1.88"}, "host_atoms_displaced_over_1_Å_at_the_start": {"Ru": 1}, "rise_in_the_cell's_pressure_on_insertion_GPa": 2.33, "estimated_change_at_a_relaxed_volume_eV": {"solution_energy": -0.13, "barrier": 0.02}, "at_the_top": {"neighbours": {"Ru": {"count": 7, "shortest_Å": 2.51, "mean_Å": 2.81}, "Ti": {"count": 7, "shortest_Å": 2.71, "mean_Å": 3.16}}, "charge_e": 1.23, "volume_Å³": 13.9, "moment_μB": 0.0, "atoms_near": "Ru -0.18 1.05 -2.27; Ru 1.62 1.94 -0.19; Ti -1.16 -1.76 -1.70; Ti 0.47 -1.33 2.33; Ru -0.33 1.76 2.11; Ru -2.45 1.39 -0.10; Ru 0.55 -2.85 0.35; Ti -2.30 -0.12 1.97; Ru 1.32 -1.69 -2.16; Ru 2.21 0.59 2.09; Ti 3.09 -0.21 -0.10; Ti -0.65 3.23 0.03"}, "moving_most_across_the_top": "the guest", "at_the_end": {"neighbours": {"Ru": {"count": 8, "shortest_Å": 2.49, "mean_Å": 2.89}, "Ti": {"count": 6, "shortest_Å": 2.89, "mean_Å": 3.15}}, "charge_e": 1.32, "volume_Å³": 13.7, "moment_μB": 0.0}, "jump_Å": 3.01, "neighbours_left_behind": 7, "other_atoms_that_moved_over_1_Å": ["Ti 2.5", "Ru 2.4", "Ru 2.3", "Ru 2.2", "Ru 1.6", "Ti 1.1"], "band": [[0.0, 0.0], [0.4, 0.35], [0.8, 0.65], [1.1, 0.67], [1.5], [1.9, 0.72], [2.0, 0.73], [2.1, 0.61], [2.2, 0.42], [2.3, 0.21], [3.0, 0.27]], "band's_warnings": ["neb_end_point"], "other_bands'_tops_eV": ["1.75 (unfinished)", "1.82 (unfinished)", "1.87 (unfinished)"], "moved_with_spin": false, "rise_in_the_cell's_pressure_from_start_to_top_GPa": -0.14}}, {"cell": 2, "no_barrier": "The cell has largely crystallised around this guest, so this place gives no value."}, {"cell": 3, "took_the_site_of_a_host_atom": "Ru", "solution_energy_eV": {"r²SCAN": -0.49, "PBEsol": -0.52, "RPBE": -0.43}, "barrier_eV": {"r²SCAN": 1.15, "PBEsol": 1.2, "RPBE": 0.97}, "top_over_the_element_eV": {"r²SCAN": 0.66, "PBEsol": 0.68, "RPBE": 0.54}, "end_over_start_eV": {"r²SCAN": 0.86, "PBEsol": 0.87, "RPBE": 0.71}, "log10_of_the_hop's_rate_per_s": {"100 °C": {"r²SCAN": -2.6, "PBEsol": -3.3, "RPBE": -0.2, "spread": 3.1}, "400 °C": {"r²SCAN": 4.6, "PBEsol": 4.2, "RPBE": 5.9, "spread": 1.7}}, "in_r²SCAN": {"start's_distance_from_the_void_Å": 3.6, "at_the_start": {"neighbours": {"Ru": {"count": 8, "shortest_Å": 2.75, "mean_Å": 3.03}, "Ti": {"count": 8, "shortest_Å": 2.79, "mean_Å": 3.1}}, "charge_e": 1.14, "volume_Å³": 15.3, "moment_μB": 0.0, "atoms_near": "Ru 0.46 2.64 0.61; Ru 1.89 -0.75 -1.85; Ti -1.36 2.21 -1.03; Ru -0.57 -2.00 -1.95; Ti -1.59 -1.41 1.98; Ti 1.30 -0.84 2.48; Ti 0.60 -2.89 0.06; Ti 1.53 1.93 -1.68; Ru -0.72 0.81 2.78; Ru -2.96 0.72 0.40; Ru -0.07 0.48 -3.06; Ti -2.45 -0.14 -2.02; Ru 3.04 1.14 0.30; Ti 3.18 -1.26 0.17; Ru -2.83 -1.97 -0.30"}, "host_atoms_displaced_over_1_Å_at_the_start": {"Ru": 4, "Ti": 3}, "rise_in_the_cell's_pressure_on_insertion_GPa": 2.5, "estimated_change_at_a_relaxed_volume_eV": {"solution_energy": -0.15, "barrier": -0.11}, "at_the_top": {"neighbours": {"Ru": {"count": 6, "shortest_Å": 2.47, "mean_Å": 2.76}, "Ti": {"count": 7, "shortest_Å": 2.84, "mean_Å": 3.07}}, "charge_e": 1.33, "volume_Å³": 13.9, "moment_μB": 0.0, "atoms_near": "Ru -1.55 -0.51 -1.86; Ru 2.34 1.31 -0.42; Ru -1.64 0.90 2.01; Ru -0.36 2.75 0.05; Ti 0.94 1.67 2.10; Ti -2.50 -1.26 0.67; Ru 1.14 -0.50 -2.60; Ru 0.79 -2.65 1.04; Ti 2.66 -1.14 -0.78; Ti -0.48 -2.70 -1.41; Ti -0.50 -1.37 2.73; Ti 0.79 1.97 -2.29; Ti -2.05 2.12 -1.83"}, "moving_most_across_the_top": "Ru, 2.5 Å from the guest", "at_the_end": {"neighbours": {"Ru": {"count": 6, "shortest_Å": 2.54, "mean_Å": 2.84}, "Ti": {"count": 9, "shortest_Å": 2.8, "mean_Å": 3.21}}, "charge_e": 1.31, "volume_Å³": 14.3, "moment_μB": 0.0, "cell's_moment_μB": 0.4}, "jump_Å": 2.02, "neighbours_left_behind": 5, "other_atoms_that_moved_over_1_Å": ["Ru 2.4", "Ti 1.7", "Ru 1.7", "Ru 1.3", "Ti 1.2"], "band": [[0.0, 0.0], [0.1, 0.17], [0.2, 0.08], [0.3, 0.35], [0.4, 0.66], [0.4, 0.75], [0.6, 0.7], [0.9, 1.05], [1.2, 1.21], [1.7, 0.98], [2.0, 0.92]], "other_bands'_tops_eV": ["1.67", "1.67 (unfinished)"], "moved_with_spin": false, "rise_in_the_cell's_pressure_from_start_to_top_GPa": 0.8}}, {"cell": 3, "took_the_site_of_a_host_atom": "Ti", "solution_energy_eV": {"r²SCAN": 0.88, "PBEsol": 0.86, "RPBE": 0.78}, "barrier_eV": {"PBEsol": 0.67, "RPBE": 0.68}, "top_over_the_element_eV": {"r²SCAN": 1.73, "PBEsol": 1.54, "RPBE": 1.46}, "end_over_start_eV": {"r²SCAN": 0.73, "PBEsol": 0.56, "RPBE": 0.58}, "log10_of_the_hop's_rate_per_s": {"100 °C": {"r²SCAN": 1.4, "PBEsol": 3.8, "RPBE": 3.8, "spread": 2.4}, "400 °C": {"r²SCAN": 6.8, "PBEsol": 8.1, "RPBE": 8.1, "spread": 1.3}}, "host_settled_by_eV": {"r²SCAN": 0.29}, "in_r²SCAN": {"start's_distance_from_the_void_Å": 1.6, "at_the_start": {"neighbours": {"Ru": {"count": 8, "shortest_Å": 2.59, "mean_Å": 2.92}, "Ti": {"count": 7, "shortest_Å": 2.89, "mean_Å": 3.14}}, "charge_e": 1.36, "volume_Å³": 13.9, "moment_μB": 0.0, "atoms_near": "Ru 0.56 -2.44 -0.63; Ru -0.77 2.54 0.07; Ru 1.99 -0.79 1.58; Ru -0.32 1.08 -2.51; Ti -0.60 1.32 2.51; Ru 1.73 2.13 -0.97; Ti 1.88 -0.02 -2.27; Ru -2.87 0.68 0.65; Ti -0.18 -2.36 1.98; Ti -2.49 0.85 -1.66; Ti -2.62 -1.73 -0.07; Ti -0.72 -1.46 -2.74; Ru 1.56 2.34 1.66; Ru -2.12 -1.24 2.53; Ti 3.55 0.55 -0.06"}, "host_atoms_displaced_over_1_Å_at_the_start": {"Ru": 2, "Ti": 2}, "rise_in_the_cell's_pressure_on_insertion_GPa": 3.17, "estimated_change_at_a_relaxed_volume_eV": {"solution_energy": -0.21, "barrier": 0.05}, "at_the_top": {"neighbours": {"Ru": {"count": 8, "shortest_Å": 2.6, "mean_Å": 2.95}, "Ti": {"count": 8, "shortest_Å": 2.71, "mean_Å": 3.24}}, "charge_e": 1.3, "volume_Å³": 14.2, "moment_μB": 0.0, "atoms_near": "Ru -0.16 2.07 -1.56; Ru -1.76 -1.60 1.11; Ti 0.24 2.49 1.04; Ru -2.50 0.48 -0.99; Ru 2.55 -1.16 -0.01; Ti 1.59 -0.27 -2.37; Ti 0.23 -2.82 0.46; Ru 2.34 1.79 -0.22; Ti -0.42 -0.52 3.00; Ru -2.37 1.18 1.60; Ti -2.06 -1.92 -1.68; Ru 1.98 0.87 2.53; Ru 0.86 -2.58 -2.13"}, "moving_most_across_the_top": "the guest", "at_the_end": {"neighbours": {"Ru": {"count": 8, "shortest_Å": 2.62, "mean_Å": 2.89}, "Ti": {"count": 7, "shortest_Å": 2.67, "mean_Å": 3.22}}, "charge_e": 1.37, "volume_Å³": 13.9, "moment_μB": 0.0}, "jump_Å": 2.15, "neighbours_left_behind": 6, "other_atoms_that_moved_over_1_Å": ["Ti 1.9", "Ti 1.8", "Ru 1.3", "Ru 1.1", "Ti 1.1"], "band": [[0.0, 0.0], [0.1, 0.05], [0.1, 0.09], [0.2, 0.28], [0.4, 0.33], [0.7, 0.66], [1.0, 0.84], [1.5, 0.91], [1.7, 0.94], [1.9, 0.87], [2.1, 0.8]], "other_bands'_tops_eV": ["0.98", "1.12 (unfinished)", "3.40 (unfinished)"], "moved_with_spin": false, "rise_in_the_cell's_pressure_from_start_to_top_GPa": -0.34}}], "run_times": ["a search for paths on the learned potential PET-MAD-S 1.6 (101 atoms): 4,433 s on 16 vCPUs (AMD EPYC).", "r²SCAN relaxations and elastic bands in our DFT code, for a guest in a void, 15 runs (101 atoms): 31 to 141 s each on one H100.", "searches for saddles and their ends with a learned potential, and not DFT, 8 runs (101 atoms): 5 to 121 s each on one shared H100.", "searches for lower electronic states, and single points in r²SCAN, PBEsol and RPBE, in our DFT code, 9 runs (100 to 101 atoms): 37 to 176 s each on one H100.", "a search for paths on the learned potential PET-MAD-S 1.6, 3 runs (101 atoms): 1,646 to 2,317 s each on 4 vCPUs (AMD EPYC).", "r²SCAN relaxation of an element's crystal in our DFT code (2 atoms): 12 s on 8 vCPUs (AMD EPYC).", "PBEsol relaxation of an element's crystal in our DFT code (2 atoms): 8 s on 8 vCPUs (AMD EPYC).", "RPBE relaxation of an element's crystal in our DFT code (2 atoms): 9 s on 8 vCPUs (AMD EPYC).", "searches for lower electronic states, and single points in r²SCAN, PBEsol and RPBE, in our DFT code, 2 runs (100 atoms): 41 to 43 s each on one H200."]}